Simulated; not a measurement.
{"formula": "GdRuB2", "space_group": "Pnma", "property": "Mössbauer parameters", "of": {"nucleus": "99Ru"}, "method": {"name": "r²SCAN", "program": "dft", "known_error": "In our tests its isomer shifts missed 11 measured ones by 0.06 mm/s on average, of a range of 1.9."}, "notes": ["The parameters are for atoms at rest. Velocities are for the γ ray of 89.4 keV. The coupling is eQVzz, for the excited level's tabulated quadrupole moment Q of +231 mb (Stone, IAEA, INDC(NDS)-0833, 2021).", "The hyperfine field rests on the calculated magnetic order, leaves out its orbital and dipolar parts, which can be as large, and isn't given as a value. In our tests on two oxides, with parallel spins, it was 0.9 and 2.9 times the measured one.", "The isomer shift is against Ru metal, from the density at the nucleus by a straight line that is fitted to the measured shifts of 11 sites. Four of those are complex ions, which we calculated in salts of our own choice. We haven't compared this nucleus's calculated couplings with measured ones.", "Spin–orbit coupling is left out, which can move the gradients at and beside Gd. In our tests it moved some heavy elements' by next to nothing, and Bi's in Bi₂Se₃ by over half.", "The gradients are those of the magnetic state, whose order, uneven filling of the orbitals or slight distortion can give a site a gradient or an asymmetry that the structure's symmetry forbids.", "The remaining notes are on the crystal's structure and ground state.", "r²SCAN can give a metal moments that are too large, or that the real one lacks, and can choose the wrong order."], "structure": {"cell": {"a": 5.913, "b": 5.338, "c": 6.404}, "sites": [["Gd", "4c", 0.0089, 0.25, 0.1607], ["Ru", "4c", 0.1852, 0.25, 0.6857], ["B", "8d", 0.126, 0.5856, 0.4606]], "relaxed_in": "r²SCAN", "starting_structure": "a calculated one from the Open Quantum Materials Database"}, "values": {"sites": {"Ru": {"isomer_shift_mm_per_s": -0.21, "quadrupole_coupling_mm_per_s": 0.64, "Vzz_1e21_V_per_m2": 8.22, "asymmetry": 0.6, "Vzz_axis": "at 64° to its shortest bond (to B)", "contact_hyperfine_field_T": null}}}, "ground_state": {"method": "r²SCAN", "program": "dft", "energy_above_hull_meV_per_atom": 11, "magnetic_order": "ferromagnetic"}, "notes_on_the_results": {"notes": ["At Ru the calculation gives a contact hyperfine field of −0.9 T, counted as positive along the crystal's net spin moment.", "By Löwdin's projections, Ru's d orbitals hold 7.14 electrons, and dxy + dx²−y² − (dxz + dyz)/2 − dz² is −0.25, with z along the axis of Vzz. These counts move charge from anions to cations, so they compare only between sites with like neighbours, and to about 0.03 electron. A positive imbalance makes Vzz more positive, but uneven p orbitals, which aren't counted, often outweigh it."]}, "run_times": {"this_property": ["r²SCAN single point with electric field gradients, 2 runs (16 atoms, spin-polarised): 47 s (448 k-points) and 1.9 min (900 k-points) on 16 vCPUs (AMD EPYC).", "r²SCAN single point (16 atoms, 448 k-points, spin-polarised): 60 s on 16 vCPUs (AMD EPYC).", "Together these used 60 vCPU-minutes."]}}